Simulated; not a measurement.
{"formula": "C8H14I2N2", "space_group": "Cmce", "property": "effective masses", "method": {"name": "r²SCAN+rVV10 without spin–orbit coupling or phonons, as the bare bands' conductivity masses, averaged over each edge's carriers at 300 K", "program": "The DFT code and BoltzTraP2 26.3.1", "known_error": "We have no test on crystals of molecules or on bands as narrow as its electrons', whose masses depend strongly on the functional, and whose real carriers often hop as small polarons."}, "notes": ["A carrier's mass is the harmonic mean over directions.", "The distance to the next band is the least at one k-point, among the states within 0.1 eV of the edge.", "A density-of-states mass gives the effective density of states at 300 K, and can lie under the conductivity mass where a band isn't parabolic.", "Spin–orbit coupling on its heavy atoms can change the masses markedly.", "Values are capped at 50 mₑ. A heavier mass is only rough, and the interpolation's noise can make it far too light.", "The remaining notes are on the crystal's structure and ground state.", "With spin–orbit coupling a gap in r²SCAN+rVV10 is usually too narrow, so it needn't be nearer the real one than the gap without."], "caution": "The crystal's structure or ground state is in some doubt; see the notes after the results.", "values": {"electron_mass_mₑ": 17, "electron_masses_by_direction_mₑ": {"along c": 11, "along b": 14, "along a": "over 50"}, "electron_density_of_states_mass_mₑ": 12, "effective_density_of_conduction_states_at_300_K_per_cm3": 1.1e+21, "conduction_bottom_at": "Γ", "distance_to_the_next_conduction_band_eV": 0.0, "hole_mass_mₑ": 1.6, "hole_masses_by_direction_mₑ": {"along a": 0.6, "along c": 4.0, "along b": "over 50"}, "hole_density_of_states_mass_mₑ": 4.5, "effective_density_of_valence_states_at_300_K_per_cm3": 2.4e+20, "valence_top_at": "Γ", "distance_to_the_next_valence_band_eV": 0.0}, "structure": {"cell": {"a": 9.17, "b": 11.596, "c": 11.011}, "sites": [["C", "16g", 0.1298, 0.0496, 0.0361], ["C", "16g", 0.2343, 0.1052, 0.4223], ["H", "8f", 0, 0.1683, 0.1217], ["H", "16g", 0.1661, 0.1268, 0.5009], ["H", "16g", 0.1716, 0.0441, 0.3669], ["H", "16g", 0.244, 0.1829, 0.1304], ["N", "8f", 0, 0.0934, 0.0678], ["I", "8f", 0, 0.1589, 0.7362]], "relaxed_in": "r²SCAN+rVV10", "starting_structure": "a measured one from the Crystallography Open Database"}, "ground_state": {"method": "r²SCAN+rVV10", "program": "dft", "energy_above_hull_meV_per_atom": 136, "magnetic_order": "none"}, "notes_on_the_results": {"notes": ["Electrons, whose edge lies at Γ: 11.2 mₑ along c, 13.6 along b and 71 along a, with a harmonic mean of 17.0. Their density-of-states mass, with all bands and valleys, is 12.4 mₑ. At the edge's own wavevector, the next band lies 0.14 eV higher. Among the states within 0.1 eV of the edge, that vertical distance falls to zero.", "Holes, whose edge lies at Γ: 0.60 mₑ along a, 3.98 along c and 200 along b, with a harmonic mean of 1.57. Their density-of-states mass, with all bands and valleys, is 4.46 mₑ. At the edge's own wavevector, the next band lies 0.13 eV lower. Among the states within 0.1 eV of the edge, that vertical distance falls to zero.", "The remaining notes are on the crystal's structure and ground state.", "In our tests on crystals of molecules, so narrow a gap in r²SCAN+rVV10 was typically 25 to 40% narrower than HSE06's, which may itself be too narrow."]}, "run_times": {"this_property": ["r²SCAN+rVV10 single point with band energies, 5 runs (52 atoms, 18 k-points): from 15 s (bands at 24 k-points) to 1.9 min (bands at 320 k-points) on 16 vCPUs, summing to 3.5 min.", "BoltzTraP2, band interpolation and Boltzmann transport (52 atoms, 4 bands, 387 irreducible k-points): 3 s on 4 vCPUs (AMD EPYC).", "Together these used 56 vCPU-minutes."]}}